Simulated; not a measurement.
{"step": "MoOBr4* → MoBr4* + O*", "face": "Mo(111)", "about": "Part of a network of reactions for the thermal atomic layer deposition of Mo on itself. The slab was cut from the crystal at rev-vdW-DF2's lattice (a = 3.149 Å), and is 9.7 Å thick, with its lowest 50% of atoms held. In rev-vdW-DF2 its surface energy is 8% above that of the lowest face that was tried, (110). In rev-vdW-DF2's tests of this slab with Cl, CO and an adatom, a finer k-mesh than the energies' moved an energy of adsorption by up to 0.03 eV (1.5%), a wider cell (where the site was the same) by 0.010 eV (0.6%), and more held layers by 0.06 eV (3.7%), where the percentages are of those energies' mean size.", "method": "Plane-wave PAW DFT in our DFT code. rev-vdW-DF2 made the structures and vibrations, from starts that learned potentials proposed, and r²SCAN+rVV10, optB88-vdW and RPBE are single points on those structures. optB88-vdW is close kin to rev-vdW-DF2, so their agreement shows little, and RPBE has no dispersion, so it binds large fragments too weakly. A star marks what is adsorbed. Each fragment is alone in its cell on a clean face, where a film that grows is crowded and rough. Energies are electronic, with no zero-point energy unless they say so. The slab is Mo84, with its lowest 42 atoms held, in a cell of 1.20 nm² by 27.5 Å, with a dipole correction. Its k-mesh is 2×2 shifted for structures and 3×3 shifted for energies, which are extrapolated from a Gaussian smearing of 0.2 eV. Each energy had a search for lower electronic states. rev-vdW-DF2's also tested for a magnet, and the other methods have spin only where it found one. Wavenumbers are with the slab held still, so by the reduced mass the stretch of a bond to one of its atoms is too low, by up to about half where that atom is much the lighter. Reactants and products are each at their lowest found, and apart, from runs that aren't among those timed here. For a metal complex that any cycle doses, a whole silane, H2, O2, O3 and N2O, that is only among the forms in which it lands from the gas. Free molecules and solids were relaxed in rev-vdW-DF2 too, in cells and meshes of their own, and each method has one cutoff for them and the slab. Atoms count as bonded within 1.22 times the sum of their covalent radii plus 0.1 Å, and hollows of different stacking aren't told apart.", "search": "The learned potential PET-MAD began 36 scans and 80 guesses with the bonds half made, and refined the lowest. Another learned potential climbed from 32 copies of the lowest tops. DFT tried 1 of the lowest paths, and a lower one may exist. Moves between sites and conformers are taken to be faster than the step. One calculator jumped between all these structures, which is the likely cause of any warning on its trajectory's energy.", "known_errors": ["Against 15 barriers of small molecules on Ru, Rh, Ir and NiAl, derived from measurements (three are those of functionals that match molecular beams, one of them RPBE), the mean absolute error was 0.41 eV (46% of the mean size) in rev-vdW-DF2, 0.50 (55%) in r²SCAN+rVV10, 0.35 (39%) in optB88-vdW and 0.16 (18%) in RPBE. On average rev-vdW-DF2 put the 7 from the gas 0.56 eV (77%) too low, the 5 splittings on the surface 0.29 eV (31%) too low and the 3 recombinations 0.28 eV (22%) too high. In rev-vdW-DF2, 29 differences between them of over 0.2 eV (0.87 on average) were 58% off, and 86% had the right sign. So rev-vdW-DF2 missed our pass mark (0.2 eV and 25%, with differences under 50% off and 85% right in sign). RPBE met it. Trends between faces are barely tested. No measured case had a halogen, a precursor or a large ligand, or was on Mo or a silicide.", "In all 26 whole reactions that were checked against tabulated enthalpies (of metal halides, carbonyls and RuO₄), all four methods put the way from the gaseous precursor to the film too far uphill, by a mean 1.6 to 1.9 eV a molecule (47% to 57% of the mean size). Their spread doesn't show this error, and how it's shared among the steps is unknown.", "A random 162 steps were searched again on PET-MAD alone, about three times as hard and from another seed. In rev-vdW-DF2 its top was over 0.1 eV lower (about 14% of a typical barrier) in 24, and that much higher in 11. Only 10 of the lower ones were converged saddles that lead to the products, and those were at most 0.5 eV lower.", "As a test of the program alone, VASP made r²SCAN+rVV10 single points on the same structures for 1099 steps of smaller fragments without spin. Its barriers differed from our DFT code's by a mean 0.004 eV (0.6% of their mean size), and by at most 0.03."], "outcome": "On the lowest proposed path DFT couldn't converge this step's saddle, so the barrier is only an estimate, which may be too high or too low. The top is no stationary point: DFT relaxed it with its reacting coordinates held where PET-MAD's path was highest, and with springs on any other bond within the adsorbate that was about to part. ", "in_rev-vdW-DF2": {"apart": {"O*": "O to 4 Mo"}, "at_the_top": {"bonds_to_the_slab_Å": {"Mo1–Mo(s)": [2.74, 2.97, 3.04, 3.08, 3.16, 3.18], "Br2–Mo(s)": [2.65, 2.67], "Br3–Mo(s)": [2.66, 2.66], "Br5–Mo(s)": [2.6, 2.79], "O6–Mo(s)": [1.82]}, "own_bonds_Å": {"Mo1–Br2": 2.72, "Mo1–Br3": 2.73, "Mo1–Br4": 2.58, "Mo1–Br5": 2.76, "Mo1–O6": 2.07}, "bader_charge_e": -1.87, "bader_charges_e": {"Mo1": 0.93, "Br2": -0.46, "Br3": -0.46, "Br4": -0.47, "Br5": -0.49, "O6": -0.93}, "work_function_eV": {"clean": 4.27, "with_it": 5.14}, "d_band_centre_of_the_bonded_atoms_when_clean_eV": -0.17, "largest_move_of_a_slab_atom_Å": 0.25, "wavenumbers_cm-1": "33 35 55 78 79 92 96 106 115 130 141 158 159 174 216 246 364 691", "structure_Å": "Mo1 0.00 0.00 1.44; Br2 2.41 1.18 1.90; Br3 -2.62 -0.60 1.88; Br4 0.04 -0.23 4.01; Br5 1.19 -2.45 1.89; O6 -0.68 1.89 1.93; Mo(s) 0.10 -0.26 -1.52; Mo(s) 1.76 1.64 -0.63; Mo(s) -2.37 0.22 -0.64; Mo(s) -1.57 -2.28 0.11; Mo(s) -0.80 2.29 0.16; Mo(s) 2.62 -0.82 0.13; Mo(s) 0.95 -2.77 -0.68"}}, "notes": ["MoOBr4* has no energy, as it relaxed to MoOBr2* + 2 Br*.", "MoBr4* has no energy, as it relaxed to MoBr* + 3 Br*.", "No barrier was sought between the gas and its adsorbed state."], "run_times": ["a search for a fragment's poses with the learned potential PET-MAD (90 atoms): 1,065 s on 16 vCPUs (Intel Xeon).", "a search for a step's saddles with the learned potential PET-MAD (90 atoms): 5,442 s on 16 vCPUs (Intel Xeon).", "rev-vdW-DF2 search for a saddle and its ends in our DFT code, with the learned potential PET-MAD choosing the steps (90 atoms): 905 s on 16 vCPUs (AMD EPYC).", "rev-vdW-DF2 relaxation of a slab in our DFT code (84 atoms): 71 s on 16 vCPUs (Intel Xeon).", "rev-vdW-DF2 single point on a slab in our DFT code, with a search for lower electronic states, 3 runs (84 to 90 atoms): 73 to 611 s each on 16 vCPUs (AMD EPYC, Intel Xeon).", "r²SCAN+rVV10 single point on a slab in our DFT code, with a search for lower electronic states, 2 runs (84 to 90 atoms): 216 to 220 s each on 16 vCPUs (AMD EPYC).", "optB88-vdW single point on a slab in our DFT code, with a search for lower electronic states, 2 runs (84 to 90 atoms): 70 to 78 s each on 16 vCPUs (AMD EPYC).", "RPBE single point on a slab in our DFT code, with a search for lower electronic states, 2 runs (84 to 90 atoms): 80 to 156 s each on 16 vCPUs (AMD EPYC, Intel Xeon).", "searches for saddles and their ends with a learned potential, and not DFT (90 atoms): 42 s on one shared H100.", "rev-vdW-DF2 force constants of an adsorbate by finite differences in our DFT code (90 atoms): 632 s on 16 vCPUs (AMD EPYC)."]}